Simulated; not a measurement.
{"series": "on α-cristobalite SiO₂(101) with 4.9 single silanols per nm²: a precursor of Si binds at O–H and loses NEt₂ as HNEt₂", "what_changes": "the rest of the precursor", "about": "These values are gathered from the members' own records, and the series may have further members that aren't given here. A pair of members is compared in the methods that have both. The methods disagree on it if two put it in opposite orders, each by more than any stated margin, and it's otherwise too close to tell if one is within that margin. Signs are counted likewise. A percentage is null where the mean size is within the margin. Agreement between methods doesn't show that they're right.", "quantities": [{"quantity": "the largest rise on the whole way from the reactants to the products, any desorption included, in eV", "methods_and_checks": ["Plane-wave PAW DFT on slabs in the DFT code, with no zero-point terms. A learned potential proposed the structures, r²SCAN+rVV10 converged them, and any other method is a single point on those. This sort of step missed our check against measurements. Against 4 measured apparent activation energies, of silanes with silica's OH and of water with Al–CH₃, with zero-point terms added, r²SCAN+rVV10 was off by 0.27 eV on average (31% of their mean size), and too low in 2. On the same structures the error was 0.26 eV (30%) in HSE06-D3(BJ), 0.28 eV (33%) in rev-vdW-DF2, 0.48 eV (56%) in RPBE. Of 5 differences over 0.3 eV between those cases, r²SCAN+rVV10 had the right sign in 3, and was off by 0.45 eV (55%) on average. One reference was measured in supercritical CO₂, and one is our slope through two measured rates. No barrier of a metal precursor, or on a nitride, was checked. As a rough test of energies, one molecule's ligand exchanges in r²SCAN+rVV10 released this share of a whole cycle's measured heat, which includes the film's condensation: 72% for Al₂O₃. RPBE has no dispersion term, so can put a state that dispersion binds, as it does a large adsorbed molecule, far too high. The methods' agreement is therefore also counted without it. A value “on a cluster” is a hybrid's on the slab, corrected to the named method on a cluster that is cut from it, and so isn't independent of that hybrid's."], "members": [{"member": "SiH₂(NEt₂)₂", "r²SCAN+rVV10": 0.41, "CCSD(T) on a cluster": 0.45, "HSE06-D3(BJ)": 0.42, "rev-vdW-DF2": 0.36, "RPBE": 0.89, "ωB97M-V": 0.45}, {"member": "SiMe₃(NEt₂)", "note": "Its own record lists a doubt. One of its bonds parts where no saddle was located, so its value may be too low.", "r²SCAN+rVV10": 0.6, "CCSD(T) on a cluster": 0.56, "HSE06-D3(BJ)": 0.64, "rev-vdW-DF2": 0.69, "RPBE": 1.1, "ωB97M-V": 0.54}], "agreement": {"margin": 0.03, "all methods but CCSD(T) on a cluster and RPBE": {"on_each_member's_sign": {"agree": 2, "disagree": 0}, "on_each_pair's_order": {"agree": 1, "disagree": 0}}, "all methods": {"on_each_member's_sign": {"agree": 2, "disagree": 0}, "on_each_pair's_order": {"agree": 1, "disagree": 0}}, "HSE06-D3(BJ) against r²SCAN+rVV10": {"on_each_member's_sign": {"agree": 2, "disagree": 0}, "on_each_pair's_order": {"agree": 1, "disagree": 0}, "mean_difference": 0.025, "mean_absolute_difference_as_percent_of_the_mean_size": 5.0, "mean_absolute_difference_in_changes_between_members_as_percent_of_their_mean_size": 15.8}, "rev-vdW-DF2 against r²SCAN+rVV10": {"on_each_member's_sign": {"agree": 2, "disagree": 0}, "on_each_pair's_order": {"agree": 1, "disagree": 0}, "mean_difference": 0.02, "mean_absolute_difference_as_percent_of_the_mean_size": 13.9, "mean_absolute_difference_in_changes_between_members_as_percent_of_their_mean_size": 73.7}, "ωB97M-V against r²SCAN+rVV10": {"on_each_member's_sign": {"agree": 2, "disagree": 0}, "on_each_pair's_order": {"agree": 1, "disagree": 0}, "mean_difference": -0.01, "mean_absolute_difference_as_percent_of_the_mean_size": 9.9, "mean_absolute_difference_in_changes_between_members_as_percent_of_their_mean_size": 52.6}, "CCSD(T) on a cluster against r²SCAN+rVV10": {"on_each_member's_sign": {"agree": 2, "disagree": 0}, "on_each_pair's_order": {"agree": 1, "disagree": 0}, "mean_difference": 0.0, "mean_absolute_difference_as_percent_of_the_mean_size": 7.9, "mean_absolute_difference_in_changes_between_members_as_percent_of_their_mean_size": 42.1}, "RPBE against r²SCAN+rVV10": {"on_each_member's_sign": {"agree": 2, "disagree": 0}, "on_each_pair's_order": {"agree": 1, "disagree": 0}, "mean_difference": 0.49, "mean_absolute_difference_as_percent_of_the_mean_size": 97.0, "mean_absolute_difference_in_changes_between_members_as_percent_of_their_mean_size": 10.5}}}, {"quantity": "the adsorption energy, in eV", "methods_and_checks": ["Plane-wave PAW DFT on slabs in the DFT code, with no zero-point terms. A learned potential proposed the structures, r²SCAN+rVV10 converged them, and any other method is a single point on those. This sort of step missed our check against measurements. Against 4 measured apparent activation energies, of silanes with silica's OH and of water with Al–CH₃, with zero-point terms added, r²SCAN+rVV10 was off by 0.27 eV on average (31% of their mean size), and too low in 2. On the same structures the error was 0.26 eV (30%) in HSE06-D3(BJ), 0.28 eV (33%) in rev-vdW-DF2, 0.48 eV (56%) in RPBE. Of 5 differences over 0.3 eV between those cases, r²SCAN+rVV10 had the right sign in 3, and was off by 0.45 eV (55%) on average. One reference was measured in supercritical CO₂, and one is our slope through two measured rates. No barrier of a metal precursor, or on a nitride, was checked. As a rough test of energies, one molecule's ligand exchanges in r²SCAN+rVV10 released this share of a whole cycle's measured heat, which includes the film's condensation: 72% for Al₂O₃. RPBE has no dispersion term, so can put a state that dispersion binds, as it does a large adsorbed molecule, far too high. The methods' agreement is therefore also counted without it. A value “on a cluster” is a hybrid's on the slab, corrected to the named method on a cluster that is cut from it, and so isn't independent of that hybrid's."], "members": [{"member": "SiH₂(NEt₂)₂", "r²SCAN+rVV10": -1.07, "CCSD(T) on a cluster": -1.04, "HSE06-D3(BJ)": -1.07, "rev-vdW-DF2": -0.96, "RPBE": 0.36, "ωB97M-V": -1.04}, {"member": "SiMe₃(NEt₂)", "note": "Its own record lists a doubt.", "r²SCAN+rVV10": -1.02, "CCSD(T) on a cluster": -0.99, "HSE06-D3(BJ)": -1.03, "rev-vdW-DF2": -0.94, "RPBE": 0.21, "ωB97M-V": -0.99}], "agreement": {"margin": 0.03, "all methods but CCSD(T) on a cluster and RPBE": {"on_each_member's_sign": {"agree": 2, "disagree": 0}, "on_each_pair's_order": {"agree": 0, "disagree": 0, "too_close_to_tell": 1}}, "all methods": {"on_each_member's_sign": {"agree": 0, "disagree": 2}, "on_each_pair's_order": {"agree": 0, "disagree": 1}}, "HSE06-D3(BJ) against r²SCAN+rVV10": {"on_each_member's_sign": {"agree": 2, "disagree": 0}, "on_each_pair's_order": {"agree": 1, "disagree": 0}, "mean_difference": -0.005, "mean_absolute_difference_as_percent_of_the_mean_size": 0.5, "mean_absolute_difference_in_changes_between_members_as_percent_of_their_mean_size": 20.0}, "rev-vdW-DF2 against r²SCAN+rVV10": {"on_each_member's_sign": {"agree": 2, "disagree": 0}, "on_each_pair's_order": {"agree": 0, "disagree": 0, "too_close_to_tell": 1}, "mean_difference": 0.095, "mean_absolute_difference_as_percent_of_the_mean_size": 9.1, "mean_absolute_difference_in_changes_between_members_as_percent_of_their_mean_size": 60.0}, "ωB97M-V against r²SCAN+rVV10": {"on_each_member's_sign": {"agree": 2, "disagree": 0}, "on_each_pair's_order": {"agree": 1, "disagree": 0}, "mean_difference": 0.03, "mean_absolute_difference_as_percent_of_the_mean_size": 2.9, "mean_absolute_difference_in_changes_between_members_as_percent_of_their_mean_size": 0.0}, "CCSD(T) on a cluster against r²SCAN+rVV10": {"on_each_member's_sign": {"agree": 2, "disagree": 0}, "on_each_pair's_order": {"agree": 1, "disagree": 0}, "mean_difference": 0.03, "mean_absolute_difference_as_percent_of_the_mean_size": 2.9, "mean_absolute_difference_in_changes_between_members_as_percent_of_their_mean_size": 0.0}, "RPBE against r²SCAN+rVV10": {"on_each_member's_sign": {"agree": 0, "disagree": 2}, "on_each_pair's_order": {"agree": 0, "disagree": 1}, "mean_difference": 1.33, "mean_absolute_difference_as_percent_of_the_mean_size": 127.3, "mean_absolute_difference_in_changes_between_members_as_percent_of_their_mean_size": 400.0}}}, {"quantity": "the reaction energy, in eV", "methods_and_checks": ["Plane-wave PAW DFT on slabs in the DFT code, with no zero-point terms. A learned potential proposed the structures, r²SCAN+rVV10 converged them, and any other method is a single point on those. This sort of step missed our check against measurements. Against 4 measured apparent activation energies, of silanes with silica's OH and of water with Al–CH₃, with zero-point terms added, r²SCAN+rVV10 was off by 0.27 eV on average (31% of their mean size), and too low in 2. On the same structures the error was 0.26 eV (30%) in HSE06-D3(BJ), 0.28 eV (33%) in rev-vdW-DF2, 0.48 eV (56%) in RPBE. Of 5 differences over 0.3 eV between those cases, r²SCAN+rVV10 had the right sign in 3, and was off by 0.45 eV (55%) on average. One reference was measured in supercritical CO₂, and one is our slope through two measured rates. No barrier of a metal precursor, or on a nitride, was checked. As a rough test of energies, one molecule's ligand exchanges in r²SCAN+rVV10 released this share of a whole cycle's measured heat, which includes the film's condensation: 72% for Al₂O₃. RPBE has no dispersion term, so can put a state that dispersion binds, as it does a large adsorbed molecule, far too high. The methods' agreement is therefore also counted without it. A value “on a cluster” is a hybrid's on the slab, corrected to the named method on a cluster that is cut from it, and so isn't independent of that hybrid's."], "members": [{"member": "SiH₂(NEt₂)₂", "r²SCAN+rVV10": -1.15, "HSE06-D3(BJ)": -1.14, "rev-vdW-DF2": -1.06, "RPBE": -0.65, "ωB97M-V": -1.09}, {"member": "SiMe₃(NEt₂)", "note": "Its own record lists a doubt.", "r²SCAN+rVV10": -1.06, "CCSD(T) on a cluster": -1.06, "HSE06-D3(BJ)": -1.12, "rev-vdW-DF2": -0.97, "RPBE": -0.76, "ωB97M-V": -1.05}], "agreement": {"margin": 0.03, "all methods but RPBE and CCSD(T) on a cluster": {"on_each_member's_sign": {"agree": 2, "disagree": 0}, "on_each_pair's_order": {"agree": 0, "disagree": 0, "too_close_to_tell": 1}}, "all methods": {"on_each_member's_sign": {"agree": 2, "disagree": 0}, "on_each_pair's_order": {"agree": 0, "disagree": 1}}, "HSE06-D3(BJ) against r²SCAN+rVV10": {"on_each_member's_sign": {"agree": 2, "disagree": 0}, "on_each_pair's_order": {"agree": 0, "disagree": 0, "too_close_to_tell": 1}, "mean_difference": -0.025, "mean_absolute_difference_as_percent_of_the_mean_size": 3.2, "mean_absolute_difference_in_changes_between_members_as_percent_of_their_mean_size": 77.8}, "rev-vdW-DF2 against r²SCAN+rVV10": {"on_each_member's_sign": {"agree": 2, "disagree": 0}, "on_each_pair's_order": {"agree": 1, "disagree": 0}, "mean_difference": 0.09, "mean_absolute_difference_as_percent_of_the_mean_size": 8.1, "mean_absolute_difference_in_changes_between_members_as_percent_of_their_mean_size": 0.0}, "ωB97M-V against r²SCAN+rVV10": {"on_each_member's_sign": {"agree": 2, "disagree": 0}, "on_each_pair's_order": {"agree": 1, "disagree": 0}, "mean_difference": 0.035, "mean_absolute_difference_as_percent_of_the_mean_size": 3.2, "mean_absolute_difference_in_changes_between_members_as_percent_of_their_mean_size": 55.6}, "RPBE against r²SCAN+rVV10": {"on_each_member's_sign": {"agree": 2, "disagree": 0}, "on_each_pair's_order": {"agree": 0, "disagree": 1}, "mean_difference": 0.4, "mean_absolute_difference_as_percent_of_the_mean_size": 36.2, "mean_absolute_difference_in_changes_between_members_as_percent_of_their_mean_size": 222.2}}}]}